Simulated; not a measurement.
{"formula": "TaV6Al", "space_group": "Amm2", "property": "plasma frequency and Fermi velocity", "method": {"name": "r²SCAN", "program": "The DFT code and BoltzTraP2 26.3.1", "known_error": "In our tests on 28 metals, its plasma frequencies missed the measured ones by 13% in the median and were mostly too high, most of all in the magnets Fe and FeSn, at 1.7 and 2.6 times the measured."}, "notes": ["BoltzTraP2 interpolated the bands from 1308 irreducible k-points. The sums over the Fermi surface are at 300 K, without spin–orbit coupling. The plasma frequency is Drude's, unscreened. All electrons are taken to have one mean free path λ, which isn't calculated. Correlations that make electrons heavier are left out.", "These are the figures of the magnetic order that is given, and can change much with that order."], "caution": "The crystal's structure or ground state is in some doubt; see the notes after the results.", "structure": {"cell": {"a": 4.227, "b": 6.162, "c": 8.717}, "sites": [["Ta", "2a", 0, 0, 0], ["V", "2a", 0, 0, 0.4799], ["V", "2b", 0.5, 0, 0.7395], ["V", "4d", 0, 0.2206, 0.7387], ["V", "4e", 0.5, 0.2404, 0.4918], ["Al", "2b", 0.5, 0, 0.2401]], "relaxed_in": "r²SCAN", "starting_structure": "a calculated one from the Alexandria database"}, "values": {"plasma_frequency_eV": 2.89, "rms_fermi_velocity_1e5_m_per_s": 2.09, "resistivity_times_mean_free_path_1e-16_ohm_m2": 14.1, "lowest_plasma_frequency_eV": 2.34, "highest_plasma_frequency_eV": 3.57, "resistivity_times_mean_free_path_along_best_axis_1e-16_ohm_m2": 10.2, "resistivity_times_mean_free_path_along_worst_axis_1e-16_ohm_m2": 19.1}, "ground_state": {"method": "r²SCAN", "program": "dft", "energy_above_hull_meV_per_atom": 109, "magnetic_order": "antiferromagnetic", "kind_of_order_is_decided_in_this_method": false}, "notes_on_the_results": {"notes": ["The plasma frequency is 3.57 eV along b, 2.61 along a and 2.34 along c, with a root mean square of 2.89. On their own k-mesh, these sums have 1.04 states per eV and atom at the Fermi level.", "The resistivity times λ is 10.2 × 10⁻¹⁶ Ω m² along b, 16.1 along a and 19.1 along c, with a harmonic mean of 14.1.", "The remaining notes are on the crystal's structure and ground state.", "The magnetic order is undecided, since the lowest states are too close to rank with confidence. DFT often gives a metal weak moments that the real one lacks, so this one's may not be real."]}, "run_times": {"this_property": ["r²SCAN single point with band energies, 6 runs (8 atoms, 756 k-points, spin-polarised): from 36 s (bands at 185 k-points) to 54 s (bands at 654 k-points) on 16 vCPUs (AMD EPYC), summing to 4.7 min.", "BoltzTraP2, band interpolation and Boltzmann transport, 3 runs (8 atoms): from 7 s (14 bands, 185 irreducible k-points) to 11 s (15 bands, 1,308 irreducible k-points) on 4 vCPUs (AMD EPYC), summing to 26 s.", "Together these used 77 vCPU-minutes."]}}